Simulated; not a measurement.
{"step": "CCHCHCHC* + O* → CCHCCHC* + OH*", "face": "Co(0001)", "about": "Part of a network of reactions for the thermal atomic layer deposition of Co on itself. The slab was cut from the crystal at rev-vdW-DF2's lattice (a = 2.478, c = 4.003 Å), and is 6.0 Å thick, with its lowest 50% of atoms held. It's a magnet in rev-vdW-DF2, with up to 1.7 μB on an atom, and the learned potentials that proposed its structures take no spin. In rev-vdW-DF2's tests of this slab with Cl, CO and an adatom, a finer k-mesh than the energies' moved an energy of adsorption by up to 0.02 eV (1.2%), a wider cell (where the site was the same) by 0.01 eV (0.7%), and more held layers by 0.02 eV (0.9%), where the percentages are of those energies' mean size. r²SCAN+rVV10 makes the clean slab a stronger magnet than rev-vdW-DF2 does (1.80 μB an atom against 1.67), and can stand apart on it: counted from CH₄ and H₂, it puts a C atom 0.67 eV higher, against at most 0.13 on the pure metals without spin.", "method": "Plane-wave PAW DFT in our DFT code. rev-vdW-DF2 made the structures and vibrations, from starts that learned potentials proposed, and r²SCAN+rVV10, optB88-vdW and RPBE are single points on those structures. optB88-vdW is close kin to rev-vdW-DF2, so their agreement shows little, and RPBE has no dispersion, so it binds large fragments too weakly. A star marks what is adsorbed. Each fragment is alone in its cell on a clean face, where a film that grows is crowded and rough. Energies are electronic, with no zero-point energy unless they say so. The slab is Co64, with its lowest 32 atoms held, in a cell of 0.85 nm² by 22.5 Å, with a dipole correction. Its k-mesh is 2×2 shifted for structures and 3×3 shifted for energies, which are extrapolated from a Gaussian smearing of 0.2 eV. Each energy had a search for lower electronic states. rev-vdW-DF2's also tested for a magnet, and the other methods have spin only where it found one. Wavenumbers are with the slab held still, so by the reduced mass the stretch of a bond to one of its atoms is too low, by up to about half where that atom is much the lighter. Reactants and products are each at their lowest found, and apart, from runs that aren't among those timed here. Atoms count as bonded within 1.22 times the sum of their covalent radii plus 0.1 Å, and hollows of different stacking aren't told apart.", "search": "The learned potential PET-MAD began 18 scans and 40 guesses with the bonds half made, and refined the lowest, which it also tried at 24 other places. Another learned potential climbed from 32 copies of the lowest tops. DFT tried 4 of the lowest paths, and a lower one may exist. Moves between sites and conformers are taken to be faster than the step. One calculator jumped between all these structures, which is the likely cause of any warning on its trajectory's energy.", "known_errors": ["Against 15 barriers of small molecules on Ru, Rh, Ir and NiAl, derived from measurements (three are those of functionals that match molecular beams, one of them RPBE), the mean absolute error was 0.41 eV (46% of the mean size) in rev-vdW-DF2, 0.50 (55%) in r²SCAN+rVV10, 0.35 (39%) in optB88-vdW and 0.16 (18%) in RPBE. On average rev-vdW-DF2 put the 7 from the gas 0.56 eV (77%) too low, the 5 splittings on the surface 0.29 eV (31%) too low and the 3 recombinations 0.28 eV (22%) too high. In rev-vdW-DF2, 29 differences between them of over 0.2 eV (0.87 on average) were 58% off, and 86% had the right sign. So rev-vdW-DF2 missed our pass mark (0.2 eV and 25%, with differences under 50% off and 85% right in sign). RPBE met it. Trends between faces are barely tested. No measured case had a halogen, a precursor or a large ligand, or was on Mo or a silicide.", "A random 162 steps were searched again on PET-MAD alone, about three times as hard and from another seed. In rev-vdW-DF2 its top was over 0.1 eV lower (about 14% of a typical barrier) in 24, and that much higher in 11. Only 10 of the lower ones were converged saddles that lead to the products, and those were at most 0.5 eV lower.", "As a test of the program alone, VASP made r²SCAN+rVV10 single points on the same structures for 1099 steps of smaller fragments without spin. Its barriers differed from our DFT code's by a mean 0.004 eV (0.6% of their mean size), and by at most 0.03."], "outcome": "The top is a saddle that was converged on DFT's forces, with a negative curvature along its mode. DFT relaxations from its two sides gave the structures before and after it. Those could stop at 0.05 eV/Å, so either may be a shelf and no true minimum.", "top_above_the_reactants_eV": {"rev-vdW-DF2": 1.78, "r²SCAN+rVV10": 1.86, "optB88-vdW": 1.98, "RPBE": 2.23, "range": "0.45 eV, 23% of their mean size (0.20 eV without RPBE)"}, "reaction_energy_eV": {"rev-vdW-DF2": 0.8, "r²SCAN+rVV10": 0.85, "optB88-vdW": 0.98, "RPBE": 1.25, "range": "0.45 eV, 46% of their mean size (0.18 eV without RPBE)", "signs": "agree"}, "rates": {"about": "By transition-state theory, at kT/h over the highest in free energy of the top and the two sides, with no tunnelling, diffusion or count of equivalent paths. Where two fragments meet, a constant is per site, and is to be multiplied by both coverages. The adsorbate's atoms vibrate harmonically on a rigid slab, with imaginary modes and those under 50 cm⁻¹ raised to that, which understates the entropy of what is loosely bound.", "°C": [200, 300, 400], "forward": {"rev-vdW-DF2_zero_point_change_to_the_top_eV": -0.19, "rev-vdW-DF2_prefactor_over_the_top_at_300_°C_per_s": "2.9e+12", "log10_rate_constant_per_s": {"rev-vdW-DF2": [-4.5, -1.5, 0.6], "r²SCAN+rVV10": [-5.4, -2.3, 0.0], "optB88-vdW": [-6.7, -3.3, -0.9], "RPBE": [-9.3, -5.5, -2.8], "range": [4.8, 4.0, 3.4], "range_without_RPBE": [2.2, 1.8, 1.5]}}, "backward": {"rev-vdW-DF2_zero_point_change_to_the_top_eV": -0.12, "rev-vdW-DF2_prefactor_over_the_top_at_300_°C_per_s": "4.8e+12", "log10_rate_constant_per_s": {"rev-vdW-DF2": [3.6, 5.2, 6.3], "r²SCAN+rVV10": [3.2, 4.9, 6.1], "optB88-vdW": [3.2, 4.9, 6.1], "RPBE": [3.6, 5.2, 6.3], "range": [0.4, 0.3, 0.2], "range_without_RPBE": [0.4, 0.3, 0.2]}}}, "in_rev-vdW-DF2": {"apart": {"CCHCHCHC*": "C to 3 Co (×2)", "O*": "O to 3 Co", "CCHCCHC*": "C to 3 Co (×3); C to 1 Co (×2)", "OH*": "O to 3 Co"}, "along_the_path": {"before": {"eV_against_the_top_on_the_structures_mesh": -0.7, "parting_C4–H5_Å": 1.11, "forming_H5–O9_Å": 2.1, "bonded": "C to 3 Co (×3); C to 1 Co (×2); O to 3 Co"}, "top": {"eV_against_the_top_on_the_structures_mesh": 0.0, "parting_C4–H5_Å": 1.46, "forming_H5–O9_Å": 1.28, "bonded": "C to 3 Co (×3); C to 1 Co (×2); H to 1 Co; O to 3 Co"}, "after": {"eV_against_the_top_on_the_structures_mesh": -0.71, "parting_C4–H5_Å": 2.9, "forming_H5–O9_Å": 0.97, "bonded": "C to 3 Co (×3); C to 1 Co (×2); O to 3 Co"}}, "at_the_top": {"bonds_to_the_slab_Å": {"C1–Co(s)": [1.87, 1.89, 1.9], "C2–Co(s)": [2.09], "C4–Co(s)": [2.07, 2.31, 2.32], "H5–Co(s)": [1.78], "C6–Co(s)": [2.09], "C8–Co(s)": [1.87, 1.88, 1.91], "O9–Co(s)": [1.9, 1.91, 2.11]}, "own_bonds_Å": {"C1–C2": 1.43, "C2–H3": 1.1, "C2–C4": 1.46, "C4–C6": 1.45, "C6–H7": 1.1, "C6–C8": 1.43}, "bader_charge_e": -2.01, "bader_charges_e": {"C1": -0.52, "C2": -0.08, "H3": 0.06, "C4": -0.33, "H5": 0.39, "C6": -0.08, "H7": 0.06, "C8": -0.52, "O9": -0.98}, "work_function_eV": {"clean": 5.21, "with_it": 4.88}, "d_band_centre_of_the_bonded_atoms_when_clean_eV": -1.39, "moment_of_the_cell_μB": {"clean": 106.89, "with_it": 103.07}, "largest_move_of_a_slab_atom_Å": 0.13, "wavenumbers_cm-1": "1530i 207 236 301 310 328 355 412 422 442 489 505 518 567 591 792 821 1035 1053 1107 1132 1169 1271 1282 1402 3000 3001", "structure_Å": "C1 0.00 0.00 1.23; C2 -0.24 1.16 2.03; H3 0.46 1.48 2.81; C4 -1.39 1.98 1.67; H5 -2.66 1.24 1.71; C6 -1.53 3.38 2.03; H7 -0.91 3.83 2.82; C8 -2.41 4.16 1.23; O9 -3.73 0.62 1.39; Co(s) 1.32 -0.77 0.13; Co(s) 0.12 1.44 -0.01; Co(s) -1.17 -0.82 0.03; Co(s) -1.10 3.54 -0.01; Co(s) -2.38 1.39 -0.04; Co(s) -2.41 5.69 0.13; Co(s) -3.70 3.54 0.02; Co(s) -3.63 -0.78 0.11; Co(s) -4.89 1.40 0.11"}}, "doubts": ["Some of these results are doubtful; see the notes after them."], "notes_on_the_results": {"doubts": ["CCHCCHC* changes the cell's moment by -4.6 μB in rev-vdW-DF2, but by -2.6 in r²SCAN+rVV10, so their magnetic states may differ.", "The top changes the cell's moment by -3.8 μB in rev-vdW-DF2, but by -1.0 in r²SCAN+rVV10, so their magnetic states may differ."]}, "run_times": ["a search for a fragment's poses with the learned potential PET-MAD (72 atoms): 818 s on 16 vCPUs (Intel Xeon).", "a search for a step's saddles with the learned potential PET-MAD (73 atoms): 1,910 s on 16 vCPUs (AMD EPYC).", "rev-vdW-DF2 search for a saddle and its ends in our DFT code, with the learned potential PET-MAD choosing the steps, 2 runs (73 atoms): 743 to 1,463 s each on 16 vCPUs (AMD EPYC, Intel Xeon).", "rev-vdW-DF2 relaxation of a slab in our DFT code (64 atoms): 82 s on 16 vCPUs (Intel Xeon).", "rev-vdW-DF2 single point on a slab in our DFT code, with a search for lower electronic states, 3 runs (64 to 73 atoms): 138 to 389 s each on 16 vCPUs (Intel Xeon).", "r²SCAN+rVV10 single point on a slab in our DFT code, with a search for lower electronic states, 2 runs (64 to 73 atoms): 241 to 622 s each on 16 vCPUs (AMD EPYC, Intel Xeon).", "optB88-vdW single point on a slab in our DFT code, with a search for lower electronic states, 2 runs (64 to 73 atoms): 277 to 435 s each on 16 vCPUs (AMD EPYC, Intel Xeon).", "RPBE single point on a slab in our DFT code, with a search for lower electronic states, 2 runs (64 to 73 atoms): 124 to 388 s each on 16 vCPUs (AMD EPYC, Intel Xeon).", "searches for saddles and their ends with a learned potential, and not DFT (73 atoms): 22 s on one shared H100.", "rev-vdW-DF2 force constants of an adsorbate by finite differences in our DFT code, 2 runs (73 atoms): 425 to 1,710 s each on 16 vCPUs (AMD EPYC, Intel Xeon)."]}